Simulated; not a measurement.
{"formula": "In3GaO6", "space_group": "R-3", "property": "infrared spectrum", "method": {"name": "r²SCAN, from the harmonic vibrations at Γ and the Born charges", "program": "dft", "known_error": "In our tests of r²SCAN on 200 measured infrared and Raman lines of 41 crystals, half of the frequencies were within 1.6% and nine in ten within 7%, soft ones worst, but no intensity was compared with a measurement."}, "notes": ["By symmetry, the optical modes are 9Ag + 9Eg, seen in Raman spectra alone; and 10Au + 10Eu, seen in infrared spectra alone.", "The lines are at their harmonic, transverse frequencies. Stability away from Γ wasn't calculated. Only some are described one by one, mostly the strongest. Intensities are areas, averaged over directions and for a mole of the formula as it's written. A relative one has the largest as 100, and is null where symmetry forbids the line. Brackets give the direction of the field that is absorbed. Only the main shares of the kinetic energy are given. A line with no motion named may still stretch bonds.", "The remaining notes are on the crystal's structure and ground state.", "The gap of an oxide of Zn, Cd, In or tetravalent Sn in r²SCAN is often half the real one."], "structure": {"cell": {"a": 8.94, "c": 10.577}, "sites": [["In", "18f", 0.0426, 0.2667, 0.2067], ["Ga", "3a", 0, 0, 0], ["Ga", "3b", 0, 0, 0.5], ["O", "18f", 0.0241, 0.2036, 0.4026], ["O", "18f", 0.0267, 0.185, 0.883]], "relaxed_in": "r²SCAN", "starting_structure": "a calculated one from the Alexandria database"}, "values": {"infrared_active_lines": 20, "strongest_line_cm-1": 349, "its_intensity_km_per_mol": 2202, "total_intensity_km_per_mol": 6663, "highest_polar_longitudinal_frequency_cm-1": 645, "lines": [{"frequency_cm-1": 104, "symmetry": "Eu (⊥ c)", "relative_intensity": 0, "raman_active": false, "kinetic_energy": "In 79%"}, {"frequency_cm-1": 247, "symmetry": "Eu (⊥ c)", "relative_intensity": 9, "raman_active": false, "kinetic_energy": "Ga 47%, In 37%, O 16%"}, {"frequency_cm-1": 338, "symmetry": "Au (∥ c)", "relative_intensity": 22, "raman_active": false, "kinetic_energy": "O 72%, Ga 23%"}, {"frequency_cm-1": 339, "symmetry": "Eu (⊥ c)", "relative_intensity": 48, "raman_active": false, "kinetic_energy": "O 79%"}, {"frequency_cm-1": 349, "symmetry": "Eu (⊥ c)", "relative_intensity": 100, "raman_active": false, "kinetic_energy": "O 82%", "motion": "stretches Ga–O"}, {"frequency_cm-1": 353, "symmetry": "Au (∥ c)", "relative_intensity": 18, "raman_active": false, "kinetic_energy": "O 87%"}, {"frequency_cm-1": 403, "symmetry": "Au (∥ c)", "relative_intensity": 17, "raman_active": false, "kinetic_energy": "O 94%"}, {"frequency_cm-1": 438, "symmetry": "Au (∥ c)", "relative_intensity": 21, "raman_active": false, "kinetic_energy": "O 95%", "motion": "stretches Ga–O"}, {"frequency_cm-1": 451, "symmetry": "Eu (⊥ c)", "relative_intensity": 41, "raman_active": false, "kinetic_energy": "O 91%"}, {"frequency_cm-1": 674, "symmetry": "Ag", "relative_intensity": null, "raman_active": true, "kinetic_energy": "O 99%", "motion": "stretches Ga–O"}], "all_absorbing_lines_cm-1": [104, 112, 148, 171, 198, 241, 247, 279, 338, 339, 349, 353, 395, 403, 438, 451, 503, 539, 603, 620], "their_relative_intensities": [0, 0, 0, 0, 0, 0, 9, 5, 22, 48, 100, 18, 1, 17, 21, 41, 9, 2, 5, 3]}, "ground_state": {"method": "r²SCAN", "program": "dft", "energy_above_hull_meV_per_atom": 20, "magnetic_order": "none"}, "notes_on_the_results": {"notes": ["The Born charges, as means over directions and each element's atoms, are 3.29 for In, 3.29 for Ga and −2.19 for O."]}, "run_times": {"this_property": ["r²SCAN DFPT Γ-point phonons, permittivity and Born charges with their ground state (20 atoms, 54 k-points, 288-point k-mesh for the field's response in a reduced basis): 15 min on 16 vCPUs (AMD EPYC)."]}}